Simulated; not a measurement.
{"formula": "In6TeO12", "space_group": "R-3", "property": "point defect", "of": {"defect": "In vacancy"}, "method": {"name": "r²SCAN supercell at one k-point, searched from several starting structures in PBEsol, corrected for its size, and set against HSE06's band edges", "program": "VASP 6.6.1, with our DFT code for the band edges and the permittivity, and pydefect 0.10.1 for the correction", "known_error": "This sort of defect wasn't checked systematically, but donors' levels deeper than 0.1 eV were 0.4 eV from measured ones on average, and anion vacancies' 0.6 eV; formation energies were 0.5 eV off for Schottky and Frenkel pairs, nearly all in halides, and a like calculation of neutral oxygen vacancies was 0.8 eV off."}, "notes": ["Charges from +3 to −3 were calculated, in a supercell of 76 atoms whose images lie 9.5 Å apart. There, at one mean-value k-point, away from Γ, VASP relaxed 66 defect structures with PBEsol, and then, with r²SCAN, the best at each charge that the defect held. A relaxation stops, often at its first step in the second functional, once it is predicted to gain under 4 meV more in the first or 8 meV in the second, and that gain is counted. One that runs out of steps may have up to 50 meV left. The size correction (after Kumagai and Oba) uses a static permittivity of 14.0 to 15.0 by axis.", "O₂ is taken as no richer than at 1000 K and 1 bar, and all else is at 0 K.", "The remaining notes are on the crystal's structure and ground state.", "The gap of an oxide of Zn, Cd, In or tetravalent Sn in r²SCAN is often half the real one."], "caution": "Some of these results are doubtful; see the notes after them.", "structure": {"cell": {"a": 9.479, "c": 9.016}, "sites": [["In", "18f", 0.0361, 0.2507, 0.6447], ["Te", "3a", 0, 0, 0], ["O", "18f", 0.0221, 0.2207, 0.3962], ["O", "18f", 0.0272, 0.1839, 0.8842]], "relaxed_in": "r²SCAN", "starting_structure": "a calculated one from the Materials Project"}, "values": {"host_band_gap_eV": 2.87, "stable_charges": [3, 2, 1, 0, -2, -3], "further_charges_may_be_stable": true, "transition_levels": [{"charges": "+3/+2", "above_valence_band_eV": 0.4, "below_conduction_band_eV": 2.47}, {"charges": "+2/+1", "above_valence_band_eV": 1.09, "below_conduction_band_eV": 1.78}, {"charges": "+1/0", "above_valence_band_eV": 1.76, "below_conduction_band_eV": 1.11}, {"charges": "0/-2", "above_valence_band_eV": 1.89, "below_conduction_band_eV": 0.98}, {"charges": "-2/-3", "above_valence_band_eV": 1.93, "below_conduction_band_eV": 0.95}], "formation_energy_with_fermi_level_at_valence_band_top_eV": {"+3": 2.7, "+2": 3.1, "+1": 4.19, "0": 5.95, "-1": 7.89, "-2": 9.74, "-3": 11.67}, "formation_energy_with_fermi_level_in_mid_gap_eV": 5.62, "growth_for_these_energies": {"favours_the_defect": "most", "chemical_potentials_from_elements_at_0_K_eV": {"In": -2.98}, "in_equilibrium_with": ["O₂ gas at 1000 K and 1 bar", "solid In₂O₃ from the Materials Project"]}, "opposite_growth": {"chemical_potentials_from_elements_at_0_K_eV": {"In": -2.23}, "in_equilibrium_with": ["solid In₂O₃ from the Materials Project", "solid In₂TeO₆ from the Materials Project", "solid In₂(TeO₃)₃ from the Materials Project"], "adds_to_formation_energy_eV": 0.75}, "unpaired_electrons": {"+3": 0, "+2": 1, "+1": 0, "0": 1, "-2": 1, "-3": 0}, "capture_of_a_carrier": {"charge_before": 0, "captures": "hole", "zero_phonon_line_eV": 1.76, "relaxation_energy_eV": 1.44, "mean_phonon_energy_meV": null, "huang_rhys_factor": null, "classical_barrier_to_nonradiative_capture_eV": null, "emission_peak_if_radiative_eV": null, "emission_width_at_300_K_eV": null}}, "ground_state": {"method": "r²SCAN", "program": "our DFT code", "energy_above_hull_meV_per_atom": 4, "magnetic_order": "none"}, "notes_on_the_results": {"notes": ["Aligned by the mean electrostatic potential, HSE06's valence-band top lies 0.75 eV below r²SCAN's, and its conduction-band bottom 0.21 eV above r²SCAN's, whose gap is 1.90 eV with the supercell's settings. These values leave out spin–orbit coupling, which hardly changes the ground state's gap. Unless it is said below, a deep level stays put while those edges move, so its depth changes by that edge's shift.", "The level (0/−2) takes more than one electron at once, but there the charge −1 lies 0.04 eV higher, so near that a negative U isn't shown.", "At a charge of −3, its 6 nearest O (at first 2.08 to 2.30 Å away) move by 0.1 to 0.3 Å outwards. At a charge of −2, with one unpaired electron and 61% of the atoms' spin on two O, its 6 nearest O (at first 2.08 to 2.30 Å away) move about 0.15 Å outwards. At a charge of 0, with one unpaired electron and 87% of the atoms' spin on two O, one O atom nearby moves 1.1 Å, and then has 1 O at 1.33 Å, while one other O atom moves 0.7 Å. At a charge of +1, one O atom nearby moves 2.1 Å, into the empty site, and then has 2 O at 1.42 to 1.51 Å. At a charge of +2, with one unpaired electron and 60% of the atoms' spin on two O, one O atom nearby moves 2.0 Å, into the empty site, and then has 2 O at 1.38 to 1.48 Å.", "These energies put the crystal 4 meV per atom above its competing phases of other formulas, which is within the functional's error, so it is taken as level with them, which narrows the chemical potentials' range or fixes them.", "At a charge of 0 the defect can capture a hole from the valence-band top, which frees 1.76 eV. The atoms then rearrange, by 13.7 amu^½ Å in mass-weighted distance, and give 1.44 eV to phonons, so the emission peaks at 0.32 eV. Of that relaxation, 0.18 eV is the correction for the cell's size, mostly for the ions' polarisation beyond it. The motion and its forces are only those within the cell. An atom moves by 1.5 Å or more, so that distance is too long if a like site lies nearer. By the forces that set off that motion, the phonons' mean energy is 14 meV, and so the Huang–Rhys factor is 103. That makes the band 0.34 eV wide at half its height in the cold, and 0.65 eV at 300 K. The two states' parabolas cross 0.02 eV up, which is the classical barrier to capture without light. Any error in HSE06's gap passes into these energies. One pair of parabolas doesn't describe so long a move, so the phonons' energy, the Huang–Rhys factor and the barrier can't be trusted. By these energies so much of what the capture frees goes to phonons that it would hardly give light, so its peak and width are only for information. The hole is taken from its band's edge, though by this method it first traps itself in this crystal, by 0.43 eV, which would lower the zero-phonon line by as much. In our tests in GaN, this method's emission peaks were 0.15 to 0.9 eV too low.", "At a charge of +1 at least one starting structure didn't settle, or rearranged the whole cell, and is left out. At a charge of −1 or above, the vacancy's holes can bond the anions around it in many ways. So further starting structures brought those anions together, or moved one towards the empty site. The most promising new structures, if any, were also relaxed in r²SCAN, and count where it finds them clearly lower. A still lower one isn't ruled out.", "With the Fermi level at the valence-band top, Te on In's site and a distant vacancy of Te together cost 5.1 eV less, so there this vacancy may turn into such a pair.", "The size correction reaches 2.1 eV, so the energy at a charge of −3 is less sure. The level (+3/+2) lies inside r²SCAN's own valence band, and would leave the gap if it moved with that edge to HSE06's. By this method, the last hole at a charge of +3 is bound hardly more deeply, if at all, than one that traps itself in the perfect crystal, which gains 0.43 eV with its self-interaction avoided. So it may belong or pass to the host, and that charge may not be stable. Its structure at a charge of +3 isn't described here, and may differ by bonds that are broken or made. Only the nearest neighbours are listed, so longer bonds may be left out. HSE06 often makes so wide a gap too narrow, by a few tenths of an eV or, in the widest, by over 2 eV, so levels may lie further from one edge or both than is given, and one just inside the true gap may be missed. The edges' error also passes into the formation energies of charged states, and of those with a shallow or localised carrier."]}, "run_times": {"this_property": ["Our DFT code, HSE06 single point with band energies (19 atoms, 54 k-points, bands at 2 k-points): 71 s on 16 vCPUs (AMD EPYC).", "Our DFT code, r²SCAN single point with band energies (19 atoms, 100 k-points, bands at 4 k-points): 13 s on 4 vCPUs (AMD EPYC).", "Our DFT code, r²SCAN DFPT Γ-point phonons, permittivity and Born charges with their ground state (19 atoms, 81 k-points, further k-points of its own for the field's response): 58 s on 16 vCPUs (AMD EPYC).", "pydefect, finite-size charge corrections, 73 runs: 2 to 4 s each on 4 vCPUs, summing to 2.8 min.", "Its runs, timed or not, include those on the perfect crystal, and any on an element, but not those behind its hull of competing phases."]}}